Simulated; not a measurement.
{"formula": "Hf3RhGe3", "space_group": "C2/m", "property": "relaxed structure and formation energy", "method": {"name": "r²SCAN", "program": "dft", "known_error": "On alloys and other crystals with few anions or none in our tests, it missed measured formation enthalpies by 0.05 eV per atom and volumes by 1.5% on average. Its competing phases and elements may have used any of our builds. Put on one zero, their energies agreed within 0.13 meV per atom in nine of ten, but about one magnetic run in fifty ended in another state."}, "notes": ["A learned potential took the relaxation's first steps, and DFT finished it. No distortion of lower symmetry was looked for, except any that an order of spins or orbitals brings, so the crystal may be unstable against one.", "The values with spin–orbit coupling rest on a further run, with no atom moved. All the others leave it out.", "The hull is built from a list of measured and predicted phases of these elements, in the same method. Most of those were relaxed by a learned potential and then loosely by DFT, which in a few left the potential's cell as it was.", "In our tests the cohesive energies of 22 transition metals missed by 0.4 eV per atom on average, and a compound carries its elements' errors in proportion.", "The states at the Fermi level are averaged over about 0.1 eV.", "A label such as Hf1 counts that element's sites, in the structure's order.", "The formation energy is relative to hcp Hf, fcc Rh and diamond Ge.", "Our list of phases has no other structure of this formula, so none was compared."], "structure": {"cell": {"a": 10.088, "b": 3.964, "c": 13.05, "beta": 109.72}, "sites": [["Hf", "4i", 0.0163, 0, 0.3744], ["Hf", "4i", 0.1039, 0, 0.9208], ["Hf", "4i", 0.2374, 0, 0.2266], ["Rh", "4i", 0.2667, 0, 0.6031], ["Ge", "4i", 0.3722, 0, 0.454], ["Ge", "4i", 0.3758, 0, 0.9258], ["Ge", "4i", 0.4831, 0, 0.768]], "relaxed_in": "r²SCAN", "before_relaxation": {"source": "a calculated one from the Alexandria database", "space_group": "C2/m", "cell": {"a": 10.069, "b": 3.951, "c": 13.403, "beta": 109.54}, "sites": [["Hf", "4i", 0.0122, 0, 0.3749], ["Hf", "4i", 0.1055, 0, 0.9239], ["Hf", "4i", 0.2336, 0, 0.2286], ["Rh", "4i", 0.2672, 0, 0.6197], ["Ge", "4i", 0.3653, 0, 0.4652], ["Ge", "4i", 0.3767, 0, 0.9251], ["Ge", "4i", 0.4939, 0, 0.7703]]}}, "values": {"formation_energy_eV_per_atom": -0.762, "energy_above_hull_meV_per_atom": 34, "cohesive_energy_eV_per_atom": 5.93, "band_gap_eV": 0.0, "states_at_fermi_level_per_eV_per_atom": 0.39, "unenhanced_sommerfeld_coefficient_mJ_per_K2_per_mol_of_atoms": 0.92, "density_g_per_cm3": 11.58, "volume_Å3_per_atom": 17.54, "magnetic_order": "none", "formation_energy_with_spin_orbit_eV_per_atom": -0.762, "band_gap_with_spin_orbit_eV": 0.0, "states_at_fermi_level_with_spin_orbit_per_eV_per_atom": 0.39, "dimensions_of_bonding": 3, "is_polar": false, "nearest_neighbours_Å": {"Rh–Ge": 2.4, "Ge–Ge": 2.45, "Hf–Ge": 2.72}, "neighbours": {"Hf1": "6 Ge (2 at 2.72, 2 at 2.85 and 2 at 2.92 Å), 4 Rh (2 at 2.89, 1 at 2.97 and 1 at 3.19 Å) and 5 Hf at 3.40 to 3.63 Å [1 more Ge at 3.38 Å]", "Hf2": "7 Ge (1 at 2.72, 4 at 2.78 and 2 at 3.05 Å) and 8 Hf at 3.33 to 3.76 Å", "Hf3": "6 Ge at 2.77 to 3.00 Å, 2 Rh at 2.99 Å and 7 Hf at 3.33 to 3.76 Å", "Rh": "4 Ge (2 at 2.40, 1 at 2.50 and 1 at 2.51 Å) and 6 Hf at 2.89 to 3.19 Å", "Ge1": "3 Rh (2 at 2.40 and 1 at 2.51 Å), 1 Ge at 2.45 Å and 5 Hf (1 at 2.82, 2 at 2.85 and 2 at 2.92 Å)", "Ge2": "2 Ge at 2.60 and 2.63 Å and 7 Hf at 2.72 to 3.05 Å", "Ge3": "1 Rh at 2.50 Å, 1 Ge at 2.63 Å and 7 Hf at 2.72 to 3.00 Å"}, "shortest_distances_of_other_pairs_Å": {"Rh–Rh": 3.27}, "lowest_mixture_of_other_formulas": [{"formula": "Hf5Ge4", "space_group": "Pnma", "share_of_atoms": 0.429, "formation_energy_eV_per_atom": -0.763, "structure_is_from": "the Materials Project"}, {"formula": "HfRhGe", "space_group": "Pnma", "share_of_atoms": 0.429, "formation_energy_eV_per_atom": -0.935, "structure_is_from": "the Materials Project"}, {"formula": "HfGe2", "space_group": "Cmcm", "share_of_atoms": 0.143, "formation_energy_eV_per_atom": -0.479, "structure_is_from": "the Materials Project"}], "energy_above_that_mixture_meV_per_atom": 34}, "notes_on_the_results": {"notes": ["No lower state came from starting with parallel or opposed spins."]}, "run_times": {"relaxation_and_ground_state": ["The learned potential PET-MAD, first guess at the structure, which DFT may not use (14 atoms): 16 s on 4 vCPUs (AMD EPYC).", "r²SCAN single point, 4 runs (14 atoms): from 33 s (144 k-points, light settings) to 42 s (36 k-points, spin-polarised) on 4 vCPUs (Intel Xeon), summing to 2.5 min.", "r²SCAN single point, 10 runs: from 5 s (14 atoms, 192 k-points, light settings) to 63 s (28 atoms, 72 k-points, spin-polarised, light settings) on 16 vCPUs, summing to 3.7 min.", "r²SCAN relaxation (14 atoms, 144 k-points, 7 steps): 34 s on 16 vCPUs (Intel Xeon).", "r²SCAN single point with band energies (14 atoms, 200 k-points, bands at 252 k-points): 45 s on 16 vCPUs (Intel Xeon).", "r²SCAN single point with density of states (14 atoms, 108 k-points, 864-point k-mesh for the density of states): 31 s on 16 vCPUs (Intel Xeon).", "r²SCAN+SOC single point with density of states (14 atoms, 108 k-points, 864-point k-mesh for the density of states): 2.0 min on 16 vCPUs (Intel Xeon).", "Together these used 2.2 vCPU-hours."]}}